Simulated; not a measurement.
{"formula": "HgO", "space_group": "I4/mmm", "property": "Bader charges", "method": {"name": "r²SCAN, with Bader's analysis of the density", "program": "our DFT code", "known_error": "In our tests on over 100 crystals, our DFT code's and VASP's mean charges of an element differed by 0.01 e in the median, and by about 0.3 e at most, in perchlorates, where our DFT code's match a calculation with all the electrons."}, "notes": ["A Bader charge is not an oxidation state: in a salt it's usually smaller, and in an alloy it also counts how the atoms share the space.", "Our own script averages the atoms' charges, and gives any maximum of the density on a bond between two like atoms of a non-metal or metalloid to those atoms.", "Electrons between the atoms, as in an electride, count as an atom's unless the density has a maximum there.", "The values leave out spin–orbit coupling."], "structure": {"cell": {"a": 3.392, "c": 4.985}, "sites": [["Hg", "2a", 0, 0, 0], ["O", "2b", 0, 0, 0.5]], "relaxed_in": "r²SCAN", "starting_structure": "a calculated one from the Open Quantum Materials Database"}, "values": {"mean_charges_e": {"Hg": 1.0, "O": -1.0}, "mean_basin_volumes_Å3": {"Hg": 17.4, "O": 11.3}}, "ground_state": {"method": "r²SCAN", "program": "our DFT code", "energy_above_hull_meV_per_atom": 163, "magnetic_order": "none"}, "notes_on_the_results": {"notes": ["The remaining notes are on the crystal's structure and ground state.", "The crystal lies 163 meV per atom above another structure of this formula, a measured one (COD 9012530) in space group Pnma."]}, "run_times": {"this_property": ["Our DFT code, r²SCAN single point with Bader charges (2 atoms, 20×20×20 k-mesh): 7 s on 4 vCPUs (AMD EPYC)."]}}